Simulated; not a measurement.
{"formula": "Li2ZnSe2", "space_group": "P3m1", "property": "spin–orbit splittings at the band edges", "method": {"name": "r²SCAN with spin–orbit coupling", "program": "dft", "known_error": "In our tests on 11 semiconductors with no atom heavier than tellurium, r²SCAN's split-off energies were typically 5% under the measured ones (in Carrier and Wei, arXiv:cond-mat/0403409), while its gaps are usually too narrow, and its spin splittings have had only one test against measurement (Sakano et al., arXiv:1205.3005)."}, "notes": ["The bands, and so the gap, were made self-consistent with spin–orbit coupling, with no atom moved.", "The remaining notes are on the crystal's structure and ground state.", "The gap in r²SCAN+rVV10 is typically 20 to 30% too narrow, by our tests."], "structure": {"cell": {"a": 4.051, "c": 6.596}, "sites": [["Li", "1a", 0, 0, 0], ["Li", "1b", "1/3", "2/3", 0.3002], ["Zn", "1c", "2/3", "1/3", 0.7385], ["Se", "1a", 0, 0, 0.6034], ["Se", "1c", "2/3", "1/3", 0.112]], "relaxed_in": "r²SCAN+rVV10", "starting_structure": "a calculated one, made by putting other elements into a structure from the Materials Project or the Crystallography Open Database and relaxing it with the learned potential PET-OMat"}, "values": {"r²SCAN_gap_without_the_coupling_eV": 2.06, "r²SCAN_gap_with_the_coupling_eV": 1.97, "valence_top_at": "Γ", "conduction_bottom_at": "Γ", "valence_split_off_energy_eV": 0.38, "valence_spin_splitting_meV": 0, "valence_spin_splitting_coefficient_α_eV_Å": "under 0.05", "conduction_spin_splitting_meV": 0, "conduction_spin_splitting_coefficient_α_eV_Å": 0.09}, "ground_state": {"method": "r²SCAN+rVV10", "program": "dft", "energy_above_hull_meV_per_atom": 35, "magnetic_order": "none"}, "notes_on_the_results": {"notes": ["Without the coupling, the valence edge at Γ has three levels within 103 meV. With it, the second pair of levels there lies 73 meV lower than the first, and the third 427 meV lower. That fits one threefold level which the crystal field has split, with a split-off energy of 382 meV, though the levels' orbitals weren't examined.", "Without the coupling, the conduction edge isn't a threefold level that lies clear of the other bands, so it gets no split-off energy.", "Spins at the valence edge: the band's two branches lie within 1 meV of each other. Near Γ they have no splitting that is linear in k, or one with a coefficient under 0.05 eV Å. The fit gives about 0.034, which is too small to be resolved here.", "Spins at the conduction edge: the band's two branches lie within 1 meV of each other. Near Γ they part by 2αk, with a linear coefficient α of 0.09 eV Å across [0 0 1] and next to nothing along it. The spins circle round the point at right angles to k, in Rashba's pattern. Their component along any one axis makes up at most 50% of their squared length, with each direction of k weighted by its splitting squared. Rashba's pattern makes up 100% of the spins' squared length, with the same weights."]}, "run_times": {"this_property": ["r²SCAN single point, 2 runs (5 atoms): 9 s (144 k-points) and 14 s (450 k-points) on 4 vCPUs (Intel Xeon).", "r²SCAN single point with band energies, 2 runs (5 atoms, 144 k-points): 9 s (bands at 4 k-points) and 11 s (bands at 103 k-points) on 4 vCPUs (Intel Xeon).", "r²SCAN+SOC single point with band energies (5 atoms, 144 k-points, with a search for the band edges over many further k-points): 7 s on 16 vCPUs (Intel Xeon).", "Together these used 4.7 vCPU-minutes."]}}